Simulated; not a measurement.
{"formula": "DyCu4Au", "space_group": "F-43m", "property": "optical response and colour of a metal", "method": {"name": "r²SCAN", "program": "our DFT code", "known_error": "In our tests on 21 metals, its reflectance near 633 nm missed the measured one by 4 percentage points in the median, but by 19 to 28 in copper, TiN and AuAl₂, and in an earlier test by 38 in VN."}, "notes": ["The spectrum is that of independent particles, without local fields or spin–orbit coupling. The free electrons' damping isn't calculated, but taken as 0.1 eV. The transitions between bands are smeared by 0.1 eV, and their lifetimes, which would smooth peaks and dips, are left out.", "A reflectance is a flat surface's at normal incidence, and the colour is that of its mirror reflection in daylight. They and ε are means over polarisations. The film is free-standing and has that mean ε, and the sunlight is AM1.5G. The sphere is far smaller than the wavelength, and a value for a range is a mean over photon energy. The dip is the lowest clear local minimum from 390 to 750 nm, and its place is only rough.", "r²SCAN puts the filled d bands of Cu too high, so any transitions from them begin too low, in a true metal by some tenths of an eV. The 4f electrons of Dy are held in the core, so every transition from or to them is missing.", "The lowest plasmon is taken as the first energy at which ε₁ rises through zero with an ε₂ under 2, or under 5 if that zero is sharp. The strongest peak of energy loss can lie far higher. Over 8 eV ε₁ often grazes zero, so the plasmon can be many eV wide, and another zero could have counted. Its energy hasn't been tested against measurement.", "The remaining notes are on the crystal's structure and ground state.", "Dy is calculated as trivalent, with its 4f electrons held in the core, so their moment and levels are left out. Its PAW file is pslibrary's, regenerated with an added f projector that was set by agreement with VASP.", "The ground state's values with spin–orbit coupling are our DFT code's without it, plus the changes that VASP finds in r²SCAN, since our DFT code can't add it with our PAW files that hold 4f electrons in the core."], "values": {"unscreened_plasma_energy_of_free_electrons_eV": 3.54, "lowest_plasmon_eV": 10.24, "interband_onset_eV": null, "reflectance_percent": {"450 nm": 54, "550 nm": 51, "633 nm": 39, "650 nm": 39}, "permittivity_at_633_nm": {"ε1": 5.1, "ε2": 12}, "dip_in_reflectance": {"wavelength_nm": 640, "reflectance_percent": 39}, "interband_ε2": {"0.5 eV": 165, "0.75 eV": 54, "1 eV": 22, "1.25 eV": 7.5, "1.5 eV": 6.8, "2 eV": 12, "3 eV": 12, "5 eV": 7.4}, "colour_CIELAB": {"L*": 76, "a*": -9, "b*": -6, "C*": 11}, "sunlight_absorbed_by_an_opaque_piece_percent": 38, "daylight_through_a_10_nm_film_percent": 24, "absorption_of_a_small_sphere_in_water_um2_per_um3": {"400 to 700 nm": 16, "700 to 1350 nm": 9.2}, "mean_interband_ε2_from_800_to_2500_nm": 38}, "structure": {"cell": {"a": 7.049}, "sites": [["Dy", "4a", 0, 0, 0], ["Cu", "16e", 0.6241, 0.6241, 0.6241], ["Au", "4c", 0.25, 0.25, 0.25]], "relaxed_in": "r²SCAN", "starting_structure": "a calculated one from the Open Quantum Materials Database"}, "ground_state": {"method": "r²SCAN", "program": "our DFT code", "energy_above_hull_meV_per_atom": 0, "magnetic_order_without_4f_moments": "none"}, "notes_on_the_results": {"notes": ["The mean ε₁ first rises through zero at 1.66 eV, but with an ε₂ of 9.3 that is too damped to count as a plasmon. The lowest zero that is sharp, or has little loss, is the plasmon at 10.24 eV.", "Up to 8 eV, the mean ε₂ of the transitions between bands has local peaks of 24 at 2.4 eV and 9.6 at 4.2 eV. It is already over 1 at 0.3 eV, the lowest energy that is looked at, so no onset is given. A clear window, in which it stays under 1 just above the plasmon, is looked for only where the plasmon lies under 5 eV.", "Between 0.5 and 5 eV, a small sphere of it in water absorbs with its most prominent peak at 1.54 eV, where its cross-section for each volume is 22 μm² per μm³ and ε is −4.1 + 7.5i. By 5 eV that cross-section has risen further, to 55. The sphere's plasmon needs ε₁ near −3.5 and a small ε₂."]}, "run_times": {"this_property": ["Our DFT code, r²SCAN single point with independent-particle optics (6 atoms, 9×9×9 k-mesh, 33 empty bands): 13 min on 4 vCPUs (AMD EPYC)."]}}